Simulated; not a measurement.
{"formula": "Sr3Ca3Ag4", "space_group": "Amm2", "property": "optical response and colour of a metal", "method": {"name": "r²SCAN", "program": "dft", "known_error": "In our tests on 21 metals, its reflectance near 633 nm missed the measured one by 4 percentage points in the median, but by 19 to 28 in copper, TiN and AuAl₂, and in an earlier test by 38 in VN."}, "notes": ["The spectrum is that of independent particles, without local fields or spin–orbit coupling. The free electrons' damping isn't calculated, but taken as 0.1 eV. The transitions between bands are smeared by 0.1 eV, and their lifetimes, which would smooth peaks and dips, are left out.", "A reflectance is a flat surface's at normal incidence, and the colour is that of its mirror reflection in daylight. They and ε are means over polarisations. The film is free-standing and has that mean ε, and the sunlight is AM1.5G. The sphere is far smaller than the wavelength, and a value for a range is a mean over photon energy.", "r²SCAN puts the filled d bands of Ag too high, so any transitions from them begin too low, in a true metal by some tenths of an eV.", "The lowest plasmon is taken as the first energy at which ε₁ rises through zero with an ε₂ under 2, or under 5 if that zero is sharp. The strongest peak of energy loss can lie far higher."], "structure": {"cell": {"a": 4.56, "b": 11.81, "c": 11.822}, "sites": [["Sr", "2a", 0, 0, 0], ["Sr", "4d", 0, 0.1687, 0.3358], ["Ca", "2a", 0, 0, 0.6653], ["Ca", "4e", 0.5, 0.2459, 0.5864], ["Ag", "2b", 0.5, 0, 0.213], ["Ag", "2b", 0.5, 0, 0.4643], ["Ag", "4e", 0.5, 0.1209, 0.829]], "relaxed_in": "r²SCAN", "starting_structure": "a calculated one from the Alexandria database"}, "values": {"unscreened_plasma_energy_of_free_electrons_eV": 3.03, "least_unscreened_plasma_energy_over_polarisations_eV": 2.89, "polarisation_of_plasmon_and_onset": "along a", "lowest_plasmon_eV": 4.47, "interband_onset_eV": null, "width_of_clear_window_above_plasmon_eV": 0.0, "reflectance_percent": {"450 nm": 63, "550 nm": 65, "633 nm": 71, "650 nm": 73}, "permittivity_at_633_nm": {"ε1": -9.7, "ε2": 6.7}, "interband_ε2": {"0.5 eV": 77, "0.75 eV": 53, "1 eV": 36, "1.25 eV": 23, "1.5 eV": 14, "2 eV": 6.4, "3 eV": 2.9, "5 eV": 2.2}, "plasmonic_quality_−ε1/ε2_at_633_nm": 1.4, "colour_CIELAB": {"L*": 85, "a*": 2, "b*": 3, "C*": 3}, "sunlight_absorbed_by_an_opaque_piece_percent": 29, "daylight_through_a_10_nm_film_percent": 49, "width_of_hyperbolic_range_eV": 0.0, "absorption_of_a_small_sphere_in_water_um2_per_um3": {"400 to 700 nm": 49, "700 to 1350 nm": 5.0}, "mean_interband_ε2_from_800_to_2500_nm": 38}, "ground_state": {"method": "r²SCAN", "program": "dft", "energy_above_hull_meV_per_atom": 9, "magnetic_order": "none"}, "notes_on_the_results": {"notes": ["The free electrons' plasma energy is 3.03 eV (3.2 along a, 2.9 along b and 3.0 along c). The plasmon is given for light polarised along a, where the crystal conducts best. With the transitions between bands, the lowest plasmon lies at 4.47 eV, where that polarisation's ε₁ rises through zero and ε₂, with the free electrons' part, is 1.8. By axis, the lowest plasmons are: 4.47 eV along a, 4.37 eV along b and 4.48 eV along c.", "Up to 8 eV, the mean ε₂ of the transitions between bands has a local peak of 3.2 at 6.0 eV. For light polarised along a, the ε₂ of the transitions between bands is already over 1 at 0.3 eV, the lowest energy that is looked at, so no onset is given. It is over 1 at the plasmon, so no clear window, in which it would stay under 1, opens there.", "At 633 nm, by axis, ε is −6.0 + 5.1i along a, −11 + 7.8i along b and −12 + 7.2i along c. Depending on the polarisation, it reflects 64% along a, 73% along b and 77% along c, a contrast of 12 points by the unrounded values.", "Between 0.5 and 5 eV, a small sphere of it in water absorbs with its most prominent peak at 3.56 eV, where its cross-section for each volume is 134 μm² per μm³ and ε is −2.7 + 1.9i for the polarisation that absorbs most. The sphere's plasmon needs ε₁ near −3.5 and a small ε₂.", "From 5.80 eV to 6.04 eV, ε₁ is negative for one polarisation and positive for another, and that is the widest of several such stretches. But to count as hyperbolic it has to be larger in size than ε₂ in both, and no such range is 0.05 eV wide. Within that stretch it comes nearest at 5.96 eV, where ε is 0.07 + 3.7i along a, −0.17 + 3.0i along b and 0.17 + 3.0i along c."]}, "run_times": {"this_property": ["r²SCAN single point with independent-particle optics (10 atoms, 180 k-points, 45-point k-mesh for the optics, 186 bands, k·p interpolation between the k-points): 1.7 min on 4 vCPUs (AMD EPYC)."]}}